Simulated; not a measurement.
{"formula": "Ag6AlSn", "space_group": "P4/mmm", "property": "plasma frequency and Fermi velocity", "method": {"name": "r²SCAN", "program": "The DFT code and BoltzTraP2 26.3.1", "known_error": "In our tests on 28 metals, its plasma frequencies missed the measured ones by 13% in the median and were mostly too high, most of all in the magnets Fe and FeSn, at 1.7 and 2.6 times the measured."}, "notes": ["BoltzTraP2 interpolated the bands from 6095 irreducible k-points. The sums over the Fermi surface are at 300 K, without spin–orbit coupling. The plasma frequency is Drude's, unscreened. All electrons are taken to have one mean free path λ, which isn't calculated. Correlations that make electrons heavier are left out.", "The remaining notes are on the crystal's structure and ground state.", "r²SCAN puts grey tin, the reference for Sn, about 0.1 eV per atom too far below white tin, the metal (against the real difference in Mehl et al., arXiv:2010.07168). So a metal's formation energy can be about 0.1 eV too high for each Sn atom, as our fit to measured intermetallics also finds, with a wide scatter. That changes its energy above the hull only where elemental Sn is a competing phase."], "structure": {"cell": {"a": 4.133, "c": 8.303}, "sites": [["Ag", "1a", 0, 0, 0], ["Ag", "1b", 0, 0, 0.5], ["Ag", "4i", 0, 0.5, 0.2375], ["Al", "1c", 0.5, 0.5, 0], ["Sn", "1d", 0.5, 0.5, 0.5]], "relaxed_in": "r²SCAN", "starting_structure": "a calculated one from the Alexandria database"}, "values": {"plasma_frequency_eV": 7.51, "rms_fermi_velocity_1e5_m_per_s": 11.3, "resistivity_times_mean_free_path_1e-16_ohm_m2": 10.2, "lowest_plasma_frequency_eV": 7.35, "highest_plasma_frequency_eV": 7.59, "resistivity_times_mean_free_path_along_best_axis_1e-16_ohm_m2": 10.1, "resistivity_times_mean_free_path_along_worst_axis_1e-16_ohm_m2": 10.5}, "ground_state": {"method": "r²SCAN", "program": "dft", "energy_above_hull_meV_per_atom": 56, "magnetic_order": "none"}, "notes_on_the_results": {"notes": ["The plasma frequency is 7.59 eV in the ab plane and 7.35 along c, with a root mean square of 7.51. On their own k-mesh, these sums have 0.30 states per eV and atom at the Fermi level.", "The resistivity times λ is 10.1 × 10⁻¹⁶ Ω m² in the ab plane and 10.5 along c, with a harmonic mean of 10.2."]}, "run_times": {"this_property": ["r²SCAN single point with band energies, 2 runs (8 atoms, 294 k-points): 12 s (bands at 65 k-points) and 15 s (bands at 147 k-points) on 4 vCPUs (AMD EPYC).", "r²SCAN single point with band energies, 16 runs (8 atoms, 294 k-points): from 10 s (bands at 354 k-points) to 18 s (bands at 1,016 k-points) on 16 vCPUs (AMD EPYC), summing to 3.7 min.", "BoltzTraP2, band interpolation and Boltzmann transport, 5 runs (8 atoms, 5 bands): from 12 s (65 irreducible k-points) to 56 s (2,312 irreducible k-points) on 4 vCPUs (AMD EPYC), summing to 2.0 min.", "BoltzTraP2, band interpolation and Boltzmann transport (8 atoms, 5 bands, 6,095 irreducible k-points): 3.8 min on 32 vCPUs (AMD EPYC).", "Together these used 3.2 vCPU-hours."]}}